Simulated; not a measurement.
{"formula": "ScNi5B2", "space_group": "Immm", "property": "optical response and colour of a metal", "method": {"name": "r²SCAN", "program": "dft", "known_error": "In our tests on 21 metals, its reflectance near 633 nm missed the measured one by 4 percentage points in the median, but by 19 to 28 in copper, TiN and AuAl₂, and in an earlier test by 38 in VN."}, "notes": ["The spectrum is that of independent particles, without local fields or spin–orbit coupling. The free electrons' damping isn't calculated, but taken as 0.1 eV. The transitions between bands are smeared by 0.1 eV, and their lifetimes, which would smooth peaks and dips, are left out.", "A reflectance is a flat surface's at normal incidence, and the colour is that of its mirror reflection in daylight. They and ε are means over polarisations. The film is free-standing and has that mean ε, and the sunlight is AM1.5G. The sphere is far smaller than the wavelength, and a value for a range is a mean over photon energy.", "The lowest plasmon is taken as the first energy at which ε₁ rises through zero with an ε₂ under 2, or under 5 if that zero is sharp. The strongest peak of energy loss can lie far higher. Over 8 eV ε₁ often grazes zero, so the plasmon can be many eV wide, and another zero could have counted. Its energy hasn't been tested against measurement."], "structure": {"cell": {"a": 3.372, "b": 6.043, "c": 8.175}, "sites": [["Sc", "2a", 0, 0, 0], ["Ni", "2d", 0.5, 0, 0.5], ["Ni", "8l", 0, 0.1946, 0.3446], ["B", "4j", 0.5, 0, 0.2558]], "relaxed_in": "r²SCAN", "starting_structure": "a calculated one from the Alexandria database"}, "values": {"unscreened_plasma_energy_of_free_electrons_eV": 4.35, "least_unscreened_plasma_energy_over_polarisations_eV": 3.22, "polarisation_of_plasmon_and_onset": "along b", "lowest_plasmon_eV": 18.98, "interband_onset_eV": null, "reflectance_percent": {"450 nm": 57, "550 nm": 61, "633 nm": 65, "650 nm": 65}, "permittivity_at_633_nm": {"ε1": -9.5, "ε2": 23}, "interband_ε2": {"0.5 eV": 49, "0.75 eV": 50, "1 eV": 56, "1.25 eV": 43, "1.5 eV": 34, "2 eV": 22, "3 eV": 12, "5 eV": 6.5}, "plasmonic_quality_−ε1/ε2_at_633_nm": 0.4, "colour_CIELAB": {"L*": 83, "a*": 0, "b*": 4, "C*": 4}, "sunlight_absorbed_by_an_opaque_piece_percent": 35, "daylight_through_a_10_nm_film_percent": 21, "width_of_hyperbolic_range_eV": 0.0, "absorption_of_a_small_sphere_in_water_um2_per_um3": {"400 to 700 nm": 16, "700 to 1350 nm": 3.7}, "mean_interband_ε2_from_800_to_2500_nm": 47}, "ground_state": {"method": "r²SCAN", "program": "dft", "energy_above_hull_meV_per_atom": 33, "magnetic_order": "none"}, "notes_on_the_results": {"notes": ["The free electrons' plasma energy is 4.35 eV (4.5 along a, 5.1 along b and 3.2 along c). The plasmon is given for light polarised along b, where the crystal conducts best. That polarisation's ε₁ first rises through zero at 9.69 eV, but with an ε₂ of 2.1 that is too damped to count as a plasmon. With such a loss a zero counts only if its width is under a fifth of its energy, and this one's width is 2.25 eV. The lowest zero that is sharp, or has little loss, is the plasmon at 18.98 eV.", "For light polarised along b, the ε₂ of the transitions between bands is already over 1 at 0.3 eV, the lowest energy that is looked at, so no onset is given. A clear window, in which it stays under 1 just above the plasmon, is looked for only where the plasmon lies under 5 eV.", "At 633 nm, depending on the polarisation, it reflects 60% along a, 69% along b and 65% along c, a contrast of 9 points.", "The absorption of a small sphere of it in water has no strong, clear peak between 0.5 and 5 eV, but rises to 73 μm² per μm³ by 5 eV. The sphere's plasmon needs ε₁ near −3.5 and a small ε₂.", "From 0.47 eV to 1.00 eV, ε₁ is negative for one polarisation and positive for another, and that is the widest of several such stretches. But to count as hyperbolic it has to be larger in size than ε₂ in both, and no such range is 0.05 eV wide. Within that stretch it comes nearest at 0.76 eV, where ε is 5.7 + 47i along a, −8.1 + 57i along b and 7.8 + 60i along c."]}, "run_times": {"this_property": ["r²SCAN single point with independent-particle optics (8 atoms, 864 k-points, 59 empty bands, k·p interpolation between the k-points): 16 min on 4 vCPUs (AMD EPYC)."]}}